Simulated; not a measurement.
{"material": "amorphous Sn₀.₈Zr₀.₂O₂ on monolayer MoSe₂", "family": "amorphous insulators on monolayer channels", "design": {"channel": "MoSe2", "host": "Sn", "guest": "Zr", "share": 0.2, "nitrogen": 0}, "what": "one cell of amorphous Sn₀.₈Zr₀.₂O₂", "formula": "Sn28Zr7O70", "method": "Quenched from the melt with the learned potential PET-MAD, which also gave the vibrations, and relaxed with its cell in r²SCAN (our DFT code). The gap with vibrations is from one snapshot, so its difference from the gap at rest is noisy. A gap is at Γ. It passes over one filled level for every 20 anions, and up to as many empty ones that are spread over fewer than ten atoms. The optical permittivity is from r²SCAN in VASP.", "check_against_measurements": {"summary": "This method failed its check, against 20 barriers for holes by photoemission on MoS₂ and WS₂ of one or more layers. A change of insulator was 1.31 eV off (root mean square), where 0.5 was allowed and predicting no change gives 1.28. The values were 1.0 eV off, and the worst, one each of TiO₂ and ZnO, 2.5 eV. Three changes of channel on silica were 0.95 eV off, against 0.57. Six conduction edges by internal photoemission were from 0.4 eV too low to 1.4 eV too high. These figures are from before hydrogen was tethered to the anions in the melt. The channel's gap, which the barrier for electrons subtracts, is unchecked, as are the density, the permittivity and the bonds.", "properties": {}}, "caveats": ["By our own rule, a cell is partly crystallised if its cations' strongest Bragg peak is over half a perfect crystal's. Glassy ones have 0.15 to 0.4 of it, and some lie between.", "The hybrid's gaps of these glasses can miss those of real films by about 2 eV either way. Silica's is 9.9 eV against a measured 8.9 (Afanas'ev and Stesmans, 2000)."], "quench_ps": 14.7, "partly_crystallised": false, "density_g_cm3": 5.745, "optical_permittivity_zz": 3.959, "gap_ev": {"r2scan": 2.196, "hse06": 3.262, "dielectric_dependent_pbe0": 4.029, "dielectric_dependent_pbe0_with_vibrations": 3.688}, "cations": {"Sn": {"anions_around": 5.571, "median_bond_angstrom": 2.055}, "Zr": {"anions_around": 6.571, "median_bond_angstrom": 2.19}}, "largest_force_left_ev_angstrom": 0.029, "structure_from_learned_potential": {"lattice_angstrom": [[11.389, 0.0, 0.0], [0.0, 11.389, 0.0], [0.0, 0.0, 11.389]], "sites_fractional": [["O", 0.712, 0.8808, 0.3101], ["O", 0.8275, 0.6435, 0.7642], ["O", 0.0095, 0.3785, 0.9381], ["O", 0.3358, 0.9128, 0.5669], ["O", 0.5435, 0.4758, 0.0196], ["O", 0.3921, 0.5925, 0.2046], ["Sn", 0.2311, 0.5879, 0.5537], ["Sn", 0.4288, 0.3354, 0.059], ["Sn", 0.8645, 0.7701, 0.6541], ["Sn", 0.151, 0.0305, 0.1181], ["Sn", 0.1659, 0.1804, 0.4813], ["Sn", 0.4068, 0.1087, 0.2525], ["Sn", 0.6002, 0.8312, 0.1592], ["O", 0.7242, 0.8675, 0.588], ["O", 0.9199, 0.2704, 0.3557], ["O", 0.1578, 0.9656, 0.7784], ["Sn", 0.8063, 0.5801, 0.2031], ["O", 0.304, 0.4664, 0.0142], ["O", 0.1858, 0.3127, 0.3759], ["Sn", 0.195, 0.8489, 0.6434], ["O", 0.4063, 0.6042, 0.856], ["O", 0.6909, 0.3327, 0.4987], ["Zr", 0.6294, 0.3691, 0.3101], ["Sn", 0.7062, 0.9981, 0.7119], ["O", 0.1357, 0.4529, 0.1859], ["O", 0.6661, 0.3369, 0.8186], ["O", 0.1211, 0.5426, 0.3998], ["O", 0.3752, 0.1049, 0.8422], ["O", 0.4264, 0.3333, 0.8746], ["O", 0.1187, 0.7401, 0.2814], ["Zr", 0.4891, 0.6655, 0.7074], ["Sn", 0.756, 0.4793, 0.7609], ["O", 0.7064, 0.8953, 0.0286], ["Sn", 0.4919, 0.6055, 0.3603], ["O", 0.8747, 0.3899, 0.6736], ["O", 0.8184, 0.8836, 0.7922], ["O", 0.5364, 0.6951, 0.5263], ["O", 0.9557, 0.5911, 0.0926], ["Sn", 0.0418, 0.3933, 0.3261], ["O", 0.0295, 0.2604, 0.5741], ["O", 0.0236, 0.8148, 0.7155], ["O", 0.1178, 0.8887, 0.0109], ["O", 0.5172, 0.7725, 0.3093], ["Sn", 0.9922, 0.2072, 0.9745], ["O", 0.1466, 0.5249, 0.8444], ["O", 0.3381, 0.2078, 0.1298], ["O", 0.9115, 0.5159, 0.3349], ["Sn", 0.7524, 0.067, 0.0168], ["O", 0.482, 0.7709, 0.0453], ["O", 0.6087, 0.7362, 0.8082], ["Sn", 0.5357, 0.3892, 0.5868], ["O", 0.1219, 0.4811, 0.6238], ["O", 0.7861, 0.092, 0.1887], ["Zr", 0.7511, 0.7274, 0.9262], ["O", 0.892, 0.7327, 0.2554], ["O", 0.5662, 0.1951, 0.316], ["O", 0.22, 0.3138, 0.769], ["O", 0.6594, 0.56, 0.3169], ["O", 0.9218, 0.779, 0.9631], ["O", 0.536, 0.0271, 0.6953], ["Sn", 0.2105, 0.1377, 0.8006], ["O", 0.5777, 0.2323, 0.0161], ["O", 0.6637, 0.0738, 0.8675], ["O", 0.4956, 0.4416, 0.4286], ["O", 0.9211, 0.0391, 0.9548], ["O", 0.283, 0.9897, 0.216], ["Sn", 0.6935, 0.3719, 0.9981], ["Sn", 0.224, 0.6015, 0.2532], ["Sn", 0.0067, 0.9077, 0.8707], ["Zr", 0.0219, 0.7703, 0.1246], ["O", 0.0337, 0.1933, 0.7974], ["O", 0.253, 0.1281, 0.6239], ["Sn", 0.4199, 0.0666, 0.5662], ["Zr", 0.5227, 0.1869, 0.8242], ["O", 0.8165, 0.2363, 0.9957], ["Sn", 0.9951, 0.6775, 0.3956], ["O", 0.7967, 0.1301, 0.6532], ["Sn", 0.3111, 0.4552, 0.8204], ["O", 0.7475, 0.4099, 0.1663], ["O", 0.3462, 0.1353, 0.4186], ["O", 0.5441, 0.0022, 0.1958], ["Sn", 0.1007, 0.5103, 0.0168], ["O", 0.1591, 0.1333, 0.9737], ["O", 0.3827, 0.4938, 0.6499], ["Sn", 0.4303, 0.6093, 0.0313], ["O", 0.8118, 0.0916, 0.4195], ["O", 0.0073, 0.9486, 0.1984], ["O", 0.1776, 0.6606, 0.0816], ["O", 0.8624, 0.6949, 0.5025], ["O", 0.0352, 0.1749, 0.1542], ["O", 0.1204, 0.7335, 0.5257], ["Zr", 0.0503, 0.3725, 0.7359], ["O", 0.6096, 0.5248, 0.6735], ["O", 0.0676, 0.0588, 0.411], ["O", 0.494, 0.3809, 0.2161], ["Sn", 0.6697, 0.0557, 0.321], ["Sn", 0.6153, 0.8313, 0.4512], ["Sn", 0.9437, 0.0943, 0.2905], ["O", 0.761, 0.5271, 0.9315], ["O", 0.3008, 0.7066, 0.6729], ["O", 0.3241, 0.6232, 0.4102], ["O", 0.7032, 0.6839, 0.0994], ["O", 0.5533, 0.9965, 0.4551], ["O", 0.4846, 0.2354, 0.6426], ["Zr", 0.8501, 0.2436, 0.5385]]}, "structure_after_r2scan": {"lattice_angstrom": [[11.121, -0.013, -0.031], [-0.013, 11.51, -0.287], [-0.031, -0.287, 11.483]], "sites_fractional": [["O", 0.7121, 0.8833, 0.3107], ["O", 0.8203, 0.6434, 0.7679], ["O", 0.0103, 0.3784, 0.9427], ["O", 0.3431, 0.9082, 0.5758], ["O", 0.539, 0.4742, 0.024], ["O", 0.3966, 0.5833, 0.2098], ["Sn", 0.2265, 0.5857, 0.556], ["Sn", 0.4249, 0.3333, 0.0577], ["Sn", 0.872, 0.7598, 0.6598], ["Sn", 0.1523, 0.0365, 0.1086], ["Sn", 0.1681, 0.1858, 0.4787], ["Sn", 0.4048, 0.1171, 0.2531], ["Sn", 0.5948, 0.8316, 0.1638], ["O", 0.736, 0.8668, 0.5865], ["O", 0.9153, 0.2761, 0.3535], ["O", 0.1418, 0.971, 0.769], ["Sn", 0.8067, 0.5837, 0.1991], ["O", 0.2984, 0.4618, 0.0133], ["O", 0.1875, 0.3155, 0.3776], ["Sn", 0.1978, 0.8464, 0.6477], ["O", 0.4101, 0.5977, 0.8578], ["O", 0.6896, 0.3331, 0.4976], ["Zr", 0.6372, 0.3702, 0.3086], ["Sn", 0.7185, 0.0006, 0.7081], ["O", 0.1368, 0.4545, 0.187], ["O", 0.6667, 0.3354, 0.8201], ["O", 0.1209, 0.5428, 0.4025], ["O", 0.3723, 0.1025, 0.8295], ["O", 0.4211, 0.3281, 0.8745], ["O", 0.1208, 0.739, 0.2854], ["Zr", 0.4888, 0.6647, 0.709], ["Sn", 0.7505, 0.4787, 0.7647], ["O", 0.698, 0.8948, 0.0294], ["Sn", 0.4964, 0.6066, 0.3664], ["O", 0.8708, 0.39, 0.6755], ["O", 0.8339, 0.8891, 0.7863], ["O", 0.5445, 0.698, 0.531], ["O", 0.9598, 0.5981, 0.0901], ["Sn", 0.0425, 0.3937, 0.3227], ["O", 0.031, 0.2629, 0.5746], ["O", 0.0369, 0.7838, 0.7332], ["O", 0.1268, 0.8854, 0.007], ["O", 0.517, 0.7698, 0.3144], ["Sn", 0.9908, 0.2088, 0.9712], ["O", 0.1458, 0.5216, 0.8474], ["O", 0.334, 0.2087, 0.1301], ["O", 0.913, 0.5186, 0.3255], ["Sn", 0.7508, 0.0641, 0.0173], ["O", 0.4708, 0.7679, 0.0532], ["O", 0.6057, 0.7421, 0.8111], ["Sn", 0.5291, 0.385, 0.5792], ["O", 0.1102, 0.4886, 0.6265], ["O", 0.781, 0.0927, 0.1889], ["Zr", 0.7468, 0.7265, 0.9327], ["O", 0.8929, 0.7361, 0.2587], ["O", 0.5665, 0.1969, 0.3201], ["O", 0.2195, 0.3128, 0.7546], ["O", 0.6634, 0.5595, 0.317], ["O", 0.9178, 0.7824, 0.9704], ["O", 0.5451, 0.0352, 0.6894], ["Sn", 0.204, 0.1401, 0.7923], ["O", 0.5742, 0.2305, 0.0094], ["O", 0.6681, 0.0706, 0.8652], ["O", 0.4984, 0.4439, 0.4255], ["O", 0.9238, 0.038, 0.9574], ["O", 0.2807, 0.9973, 0.212], ["Sn", 0.6922, 0.3718, 0.9971], ["Sn", 0.2271, 0.6016, 0.2599], ["Sn", 0.0077, 0.9005, 0.8737], ["Zr", 0.0289, 0.7741, 0.127], ["O", 0.0273, 0.1992, 0.7958], ["O", 0.2452, 0.1198, 0.6178], ["Sn", 0.4184, 0.065, 0.5666], ["Zr", 0.5246, 0.1848, 0.8196], ["O", 0.814, 0.2339, 0.9997], ["Sn", 0.9932, 0.6778, 0.3945], ["O", 0.7986, 0.1352, 0.6502], ["Sn", 0.3131, 0.4515, 0.8162], ["O", 0.7516, 0.4131, 0.1619], ["O", 0.347, 0.1361, 0.4211], ["O", 0.5381, 0.0006, 0.1996], ["Sn", 0.1057, 0.5103, 0.0197], ["O", 0.1596, 0.1339, 0.9669], ["O", 0.3761, 0.4897, 0.6445], ["Sn", 0.4205, 0.6068, 0.0356], ["O", 0.815, 0.0951, 0.4165], ["O", 0.0079, 0.9515, 0.1905], ["O", 0.1914, 0.6598, 0.0862], ["O", 0.8636, 0.682, 0.5083], ["O", 0.0356, 0.1785, 0.1511], ["O", 0.1198, 0.7375, 0.5255], ["Zr", 0.0475, 0.3782, 0.7386], ["O", 0.6043, 0.519, 0.6748], ["O", 0.0706, 0.0669, 0.3981], ["O", 0.501, 0.372, 0.2133], ["Sn", 0.667, 0.0554, 0.324], ["Sn", 0.6188, 0.8337, 0.4535], ["Sn", 0.9434, 0.0998, 0.2834], ["O", 0.7576, 0.5292, 0.9341], ["O", 0.3022, 0.706, 0.6771], ["O", 0.3259, 0.6253, 0.4178], ["O", 0.6996, 0.6864, 0.1025], ["O", 0.5547, 0.9965, 0.4571], ["O", 0.4805, 0.2368, 0.64], ["Zr", 0.8498, 0.2446, 0.5372]]}, "run_times": ["r²SCAN and HSE06 on the channel in our DFT code, 2 runs (3 to 12 atoms): 10 to 58 s each on 16 vCPUs (AMD EPYC).", "melt, quench and vibrations of the glass with PET-MAD, 6 runs (105 atoms): 1,659 to 2,196 s each on 4 vCPUs (AMD EPYC).", "r²SCAN relaxation of the glass in our DFT code, 6 runs (105 atoms): 96 to 334 s each on 16 vCPUs (AMD EPYC, Intel Xeon).", "levels of the glass in our DFT code, once with HSE06 and twice with dielectric-dependent PBE0, 6 runs (105 atoms): 301 to 720 s each on 16 vCPUs (AMD EPYC, Intel Xeon).", "melt and quench of the film with PET-MAD, 16 runs (147 atoms): 1,055 to 3,185 s each on 4 vCPUs (AMD EPYC, Intel Xeon).", "relaxation of the sheet on the film with PET-MAD and D3, 16 runs (183 atoms): 414 to 853 s each on 4 vCPUs (AMD EPYC).", "r²SCAN+rVV10 relaxation of the stack in our DFT code, 16 runs (183 atoms): 95 to 271 s each on 16 vCPUs (AMD EPYC, Intel Xeon)."]}